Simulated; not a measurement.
{"formula": "Ba2MnS4", "space_group": "I4/mmm", "property": "magnetic ground state among collinear orders", "method": {"name": "r²SCAN+rVV10", "program": "dft", "known_error": "On metals of V to Ni other than oxides and halides in our tests, it told rightly whether a magnet has a net moment or is an antiferromagnet in 82 of 96, made strong magnets' net moments 14% too large on average, and gave moments to 13 of 22 that have no magnetic order. Its competing phases and elements may have used any of our builds. Put on one zero, their energies agreed within 0.13 meV per atom in nine of ten, but about one magnetic run in fifty ended in another state."}, "notes": ["The moments are spins alone, and a site's is that within a sphere whose radius is about 0.4 of its atom's shortest bond.", "A label such as S1 counts that element's sites, in the structure's order.", "The polarisation is averaged over about 0.1 eV.", "Moments that are too large can reverse the polarisation's sign, as they do in iron.", "In our tests, without rVV10, r²SCAN made most magnetic metals' net moments too large, a few by over half. A weak moment can be several times too large, and even a large one may not be real.", "Without a U, r²SCAN+rVV10 can turn an insulating sulfide or selenide with moments into a metal, as r²SCAN did GaV₄S₈ in our tests, though most such metals had no gap in HSE06 either."], "caution": "Some of these results are doubtful; see the notes after them.", "structure": {"cell": {"a": 4.719, "c": 15.455}, "sites": [["Ba", "4e", 0, 0, 0.3587], ["Mn", "2a", 0, 0, 0], ["S", "4c", 0, 0.5, 0], ["S", "4e", 0, 0, 0.1568]], "relaxed_in": "r²SCAN+rVV10", "starting_structure": "a calculated one from the Alexandria database"}, "values": {"magnetic_order": "ferromagnetic", "kind_of_order_is_decided_in_this_method": true, "net_moment_μB_per_formula_unit": 3.13, "magnetisation_T": 0.21, "site_moments_μB": {"Mn": 3.37, "S1": -0.09, "S2": -0.1}, "spin_polarisation_at_fermi_level_percent": 68, "list_of_orders": [{"order": "parallel spins", "energy_meV_per_magnetic_atom": 0}, {"order": "spins opposed in none of the Mn–Mn pairs at 4.72 Å and all at 8.42 Å", "energy_meV_per_magnetic_atom": 5.6}, {"order": "spins opposed in 1/4 of the Mn–Mn pairs at 4.72 Å and 1/4 at 8.42 Å", "energy_meV_per_magnetic_atom": 76}, {"order": "spins opposed in half of the Mn–Mn pairs at 4.72 Å and half at 8.42 Å", "energy_meV_per_magnetic_atom": 98}, {"order": "spins opposed in all of the Mn–Mn pairs at 4.72 Å and half at 8.42 Å", "energy_meV_per_magnetic_atom": 211}]}, "ground_state": {"method": "r²SCAN+rVV10", "program": "dft", "energy_above_hull_meV_per_atom": 57}, "notes_on_the_results": {"notes": ["By their coarse meshes of k-points, the list's energies can be several meV off.", "The pairs that S bridges at over 140° are Mn–S–Mn at 4.72 Å (180°).", "This is the lowest state found from seven collinear starts. The list's distances and energies, per Mn, are from rougher runs with fewer k-points, on the structure relaxed from parallel spins. With the full k-points, and relaxed only where that promised a gain, the best other state lies 6.9 meV per Mn higher.", "It isn't a half-metal: the minority spin has a gap of 0.80 eV, but the Fermi level lies 0.23 eV below it."]}}